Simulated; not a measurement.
{"formula": "BaCaCuF6", "space_group": "Imma", "property": "Bader charges", "method": {"name": "r²SCAN+U (U = 3 eV on Cu), with Bader's analysis of the density", "program": "our DFT code", "known_error": "In our tests on over 100 crystals, our DFT code's and VASP's mean charges of an element differed by 0.01 e in the median, and by about 0.3 e at most, in perchlorates, where our DFT code's match a calculation with all the electrons."}, "notes": ["Sites are numbered by element in the order of the structure's list, and are given only where an element's atoms differ by 0.05 e or more.", "A Bader charge is not an oxidation state: in a salt it's usually smaller, and in an alloy it also counts how the atoms share the space.", "Our own script averages the atoms' charges, and gives any maximum of the density on a bond between two like atoms of a non-metal or metalloid to those atoms.", "The remaining notes are on the crystal's structure and ground state.", "In our tests on five chlorides and bromides, the gap in r²SCAN with a U was up to 1.5 eV too narrow. We have tested no fluoride, whose gap may be several eV too narrow.", "r²SCAN+U can choose the wrong magnetic order, or give one to a crystal that really has none."], "values": {"mean_charges_e": {"Ba": 1.75, "Ca": 1.7, "Cu": 1.43, "F": -0.81}, "charges_of_unlike_sites_e": {"F1": -0.82, "F2": -0.85, "F3": -0.8}, "mean_basin_volumes_Å3": {"Ba": 24.7, "Ca": 11.8, "Cu": 8.9, "F": 14.4}}, "structure": {"cell": {"a": 7.216, "b": 7.332, "c": 9.971}, "sites": [["Ba", "4e", 0, 0.25, 0.664], ["Ca", "4c", 0.25, 0.25, 0.25], ["Cu", "4a", 0, 0, 0], ["F", "4e", 0, 0.25, 0.1133], ["F", "4e", 0, 0.25, 0.3916], ["F", "16j", 0.1896, 0.0507, 0.8679]], "relaxed_in": "r²SCAN+U (U = 3 eV on Cu)", "starting_structure": "a calculated one from the Alexandria database"}, "ground_state": {"method": "r²SCAN+U", "program": "our DFT code", "energy_above_hull_meV_per_atom": 64, "magnetic_order": "antiferromagnetic"}, "run_times": {"this_property": ["Our DFT code, r²SCAN+U single point with Bader charges (18 atoms, 144 k-points, spin-polarised): 36 s on 16 vCPUs (AMD EPYC)."]}}